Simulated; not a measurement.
{"title": "Co-reactant's ligand exchange, on α-cristobalite SiO₂(101) with 4.9 single silanols per nm²: first HfCp(NMe₂)₃ binds at O–H and loses NMe₂ as HNMe₂; then H₂O replaces the grafted group's NMe₂ with OH, releasing HNMe₂; and in this step H₂O replaces the grafted group's NMe₂ with OH, releasing HNMe₂", "sort": "co-reactant's ligand exchange", "process": "Steps of this sort occur in a co-reactant's half-cycle of atomic layer deposition. These molecules and this surface are one of many combinations that were calculated for comparison, and need not be a working process.", "equation": "O–Hf(C₅H₅)(NMe₂)(OH)* + H₂O → O–Hf(C₅H₅)(OH)₂* + HNMe₂", "notation": "A star marks what is bound to the surface. The atoms before a grafted atom count the surface's hydrogens that its ligands have taken, and it may be bonded to more. Cp is cyclopentadienyl and NMe₂ is dimethylamido.", "surface": "α-cristobalite SiO₂(101) with 4.9 single silanols per nm², carrying the product of O–H* + HfCp(NMe₂)₃ → O–Hf(C₅H₅)(NMe₂)₂* + HNMe₂, and then of O–Hf(C₅H₅)(NMe₂)₂* + H₂O → O–Hf(C₅H₅)(NMe₂)(OH)* + HNMe₂. Its Hf atom is bonded to one O of the face's own", "molecules": ["HfCp(NMe₂)₃, (cyclopentadienyl)tris(dimethylamido)hafnium", "H₂O, water", "HNMe₂, dimethylamine"], "series": [{"series": "on α-cristobalite SiO₂(101) with 4.9 single silanols per nm²: first M(C₅H₅)(NMe₂)₃ binds at O–H and loses NMe₂ as HNMe₂; then H₂O replaces the grafted group's NMe₂ with OH, releasing HNMe₂; and in this step H₂O replaces the grafted group's NMe₂ with OH, releasing HNMe₂", "what_changes": "the central atom M", "here": "Hf"}, {"series": "on α-cristobalite SiO₂(101) with 4.9 single silanols per nm²: first a precursor of Hf binds at O–H and loses NMe₂ as HNMe₂; then H₂O replaces the grafted group's NMe₂ with OH, releasing HNMe₂; and in this step H₂O replaces the grafted group's NMe₂ with OH, releasing HNMe₂", "what_changes": "the rest of the precursor", "here": "HfCp(NMe₂)₃"}, {"series": "on α-cristobalite SiO₂(101) with 4.9 single silanols per nm²: H₂O replaces one NMe₂ of grafted HfCp(NMe₂)₃ after another", "what_changes": "the number of ligands already replaced", "here": 1}], "method": {"slab": "The slab was cut from the bulk crystal, with two sheets of tetrahedra. Its lowest layers are held at the bulk's places, and their cut bonds are capped with H. Its top was annealed with the learned potential PET-MAD-S 1.6, and r²SCAN+rVV10 then chose among several forms. The cell has r²SCAN+rVV10's own lattice constants. For this record DFT relaxed all but the 40 held atoms of the slab's 133 (HfSi₃₂C₇H₂₇NO₆₅), in a periodic cell of 12.86 by 12.86 Å at 99° (1.63 nm²) that is 25 Å high.", "dft": "Plane-wave PAW DFT in our DFT code, with a cutoff of 540 eV (around which the plane waves fade out), the Γ point alone, Gaussian smearing of 0.01 eV and a dipole correction. Each gas is one molecule in a box, at the same cutoff. Structures were converged on r²SCAN+rVV10's own forces, to 0.03 eV/Å unless a doubt says otherwise, by our optimiser, in which a learned potential only chooses the next point. Each energy is then a single point with a search for lower electronic states, magnetic ones included. The values in HSE06-D3(BJ), rev-vdW-DF2, RPBE and ωB97M-V are such single points on r²SCAN+rVV10's structures, and not those methods' own minima or saddles. RPBE has no dispersion term, so can put a state that dispersion binds, as it does a large adsorbed molecule, far too high.", "search": "Paths were searched with the potential PET-MAD (PET-MAD-S 1.6, learned from r²SCAN without spin), with D3(BJ) added. From 3 choices of reacting atoms it relaxed 200 poses with the bonds half made, tried to climb from 17 of them to saddles, and drove the bonds from 20 other starts, and found 32 paths, repeats included. The choices were of these sorts: at the grafted Hf, with the molecule's hydrogen going straight to the NMe₂; at the grafted Hf, with the molecule's proton passed on by an OH bonded to one Si. A second learned potential made 132 further searches for saddles and relaxed 200 poses of the adsorbed gas. The path that is given began as the second potential's proposal. 8 of the lowest paths were then tried in DFT. The record gives one that runs downhill from the gas if there is one, and otherwise the lowest, preferring those without side reactions. Each saddle has a negative curvature in DFT, and was followed down on both sides. A lower path, or another reaction altogether, may exist. Any barrier between the gas and the path's start wasn't searched for in DFT.", "zero_point_terms": "They are harmonic, from the vibrations of 16 atoms at and around the reacting bonds, with all the others held. Each is for r²SCAN+rVV10's own states, and needn't suit a method whose value is between others.", "warnings": "The optimiser's points go through the program's interface for dynamics, which can warn of a trajectory's energy whenever the search jumps to an unrelated structure. A real change of electronic state at a given structure shows against its single point, and is then listed as a doubt."}, "known_errors": ["This sort of step missed our check against measurements. Against 4 measured apparent activation energies, of silanes with silica's OH and of water with Al–CH₃, with zero-point terms added, r²SCAN+rVV10 was off by 0.27 eV on average (31% of their mean size), and too low in 2. On the same structures the error was 0.26 eV (30%) in HSE06-D3(BJ), 0.28 eV (33%) in rev-vdW-DF2, 0.48 eV (56%) in RPBE. Of 5 differences over 0.3 eV between those cases, r²SCAN+rVV10 had the right sign in 3, and was off by 0.45 eV (55%) on average. One reference was measured in supercritical CO₂, and one is our slope through two measured rates. No barrier of a metal precursor, or on a nitride, was checked. As a rough test of energies, one molecule's ligand exchanges in r²SCAN+rVV10 released this share of a whole cycle's measured heat, which includes the film's condensation: 72% for Al₂O₃.", "In 97 random steps of this kind, searched with one potential, a second search with twice the tries found a path more than 0.1 eV lower, or one with no barrier, in 16, where barriers averaged 0.9 eV. Three slower ones hadn't ended, and neither search can find a mechanism that wasn't among its routes.", "On our structures, mostly of non-metals, VASP's single points repeated 133 of r²SCAN+rVV10's barriers to 0.008 eV on average (1% of their mean size), and 159 reaction energies to 0.012 eV (1%). A finer k-mesh moved such values by under 0.01 eV on average (under 1%), and by 0.17 eV at most.", "Energies are electronic ones, extrapolated to no smearing, with no zero-point, thermal or entropy terms and no spin–orbit coupling. They hold for this slab and coverage, and the slab's size wasn't varied for this case."], "reacting_bonds": {"site_and_mechanism": "at the grafted Hf, with the molecule's proton passed on by an OH bonded to one Si", "bonds_to_form": ["Hf111–O134", "H135–O105", "H108–N123"], "bonds_to_break": ["O134–H135", "O105–H108"], "bonds_free_to_break_or_stay": ["Hf111–N123"]}, "outcome": "One saddle was found on the path. The path's largest rise is from the path's end to the products apart.", "values": [{"quantity": "barrier", "definition": "The energy of the saddle less that of the adsorbed complex. The path itself starts 0.23 eV above the latter, and no barrier between those two was calculated.", "eV": {"r²SCAN+rVV10": 0.24, "HSE06-D3(BJ)": 0.35, "rev-vdW-DF2": 0.33, "RPBE": 0.59, "ωB97M-V": 0.28}, "agreement": "The slab's 4 methods with dispersion span 0.11 eV, or 46% of r²SCAN+rVV10's value.", "zero_point_term_to_add_eV": {"r²SCAN+rVV10": -0.03}}, {"quantity": "saddle's energy from the gas", "definition": "The energy of the saddle less that of the reactants apart. It's negative where the saddle lies below the gas's level.", "eV": {"r²SCAN+rVV10": -0.53, "HSE06-D3(BJ)": -0.36, "rev-vdW-DF2": -0.37, "RPBE": 0.34, "ωB97M-V": -0.38}, "agreement": "The slab's 4 methods with dispersion agree on the sign, and span 0.17 eV, or 32% of r²SCAN+rVV10's value. RPBE, without dispersion, has the opposite sign to r²SCAN+rVV10.", "zero_point_term_to_add_eV": {"r²SCAN+rVV10": 0.1}}, {"quantity": "reverse barrier", "definition": "The energy of the saddle less that of the path's end.", "eV": {"r²SCAN+rVV10": 0.89, "HSE06-D3(BJ)": 0.92, "rev-vdW-DF2": 0.86, "RPBE": 1.06, "ωB97M-V": 1.01}, "agreement": "The slab's 4 methods with dispersion span 0.15 eV, or 17% of r²SCAN+rVV10's value.", "zero_point_term_to_add_eV": {"r²SCAN+rVV10": -0.1}}, {"quantity": "largest rise", "definition": "Each method's own largest rise from one state to a later one, between the reactants and the products, among the states that it calculated. In r²SCAN+rVV10 it's from the path's end to the products apart.", "eV": {"r²SCAN+rVV10": 0.84, "HSE06-D3(BJ)": 0.74, "rev-vdW-DF2": 0.68, "RPBE": 0.59, "ωB97M-V": 0.84}, "agreement": "The slab's 4 methods with dispersion span 0.16 eV, or 19% of r²SCAN+rVV10's value.", "zero_point_term_to_add_eV": {"r²SCAN+rVV10": -0.12}}, {"quantity": "adsorption energy", "definition": "The energy of the adsorbed complex less that of the reactants apart. It's negative where the gas binds, before it reacts. Only places near the reacting sites were searched.", "eV": {"r²SCAN+rVV10": -0.77, "HSE06-D3(BJ)": -0.71, "rev-vdW-DF2": -0.7, "RPBE": -0.25, "ωB97M-V": -0.66}, "agreement": "The slab's 4 methods with dispersion agree on the sign, and span 0.11 eV, or 14% of r²SCAN+rVV10's value. RPBE, without dispersion, has the same sign as r²SCAN+rVV10.", "zero_point_term_to_add_eV": {"r²SCAN+rVV10": 0.13}}, {"quantity": "reaction energy", "definition": "The energy of the products apart less that of the reactants apart. It's negative where the step releases energy. The surface after was relaxed from this path's end, and may not be in its lowest form.", "eV": {"r²SCAN+rVV10": -0.58, "HSE06-D3(BJ)": -0.54, "rev-vdW-DF2": -0.55, "RPBE": -0.94, "ωB97M-V": -0.55}, "agreement": "The slab's 4 methods with dispersion agree on the sign, and span 0.04 eV, or 7% of r²SCAN+rVV10's value. RPBE, without dispersion, has the same sign as r²SCAN+rVV10.", "zero_point_term_to_add_eV": {"r²SCAN+rVV10": 0.08}}, {"quantity": "reaction energy before anything leaves", "definition": "The energy of the path's end less that of the reactants apart.", "eV": {"r²SCAN+rVV10": -1.42, "HSE06-D3(BJ)": -1.28, "rev-vdW-DF2": -1.23, "RPBE": -0.72, "ωB97M-V": -1.39}, "agreement": "The slab's 4 methods with dispersion agree on the sign, and span 0.19 eV, or 13% of r²SCAN+rVV10's value. RPBE, without dispersion, has the same sign as r²SCAN+rVV10.", "zero_point_term_to_add_eV": {"r²SCAN+rVV10": 0.2}}, {"quantity": "desorption energy of what leaves", "definition": "The energy of the products apart less that of the path's end. It includes the surface's relaxation afterwards, and no barrier to it was searched for.", "eV": {"r²SCAN+rVV10": 0.84, "HSE06-D3(BJ)": 0.74, "rev-vdW-DF2": 0.68, "RPBE": -0.22, "ωB97M-V": 0.84}, "agreement": "The slab's 4 methods with dispersion agree on the sign, and span 0.16 eV, or 19% of r²SCAN+rVV10's value. RPBE, without dispersion, has the opposite sign to r²SCAN+rVV10.", "zero_point_term_to_add_eV": {"r²SCAN+rVV10": -0.12}}], "rate_constants": {"about": "log₁₀ of rates in s⁻¹ over one saddle at one site, by harmonic transition-state theory. Each takes its method's energies, and r²SCAN+rVV10's quantum vibrations of the atoms that the zero-point terms cover, with those under 50 cm⁻¹ raised to that. The spread is that of the methods with dispersion. It isn't the whole error, since tunnelling, other paths, anharmonic motion and the other atoms' entropy are left out. None is given where a barrier is too low for the theory, or from a molecule that the method binds by under 3kT. They haven't been checked against measurements, and aren't rates of growth or etching.", "tables": [{"of": "From the gas over the saddle. It's for a free site and an ideal gas at 1 Torr, and holds while adsorbed molecules mostly desorb again. None is given where they would mostly fill the site.", "rates": [{"celsius": 100, "log10_per_second": {"r²SCAN+rVV10": null, "HSE06-D3(BJ)": 4.7, "rev-vdW-DF2": 5.0, "RPBE": -4.7, "ωB97M-V": 5.1}}, {"celsius": 200, "log10_per_second": {"r²SCAN+rVV10": null, "HSE06-D3(BJ)": 3.8, "rev-vdW-DF2": 4.0, "RPBE": -3.6, "ωB97M-V": 4.1}}, {"celsius": 300, "log10_per_second": {"r²SCAN+rVV10": 4.7, "HSE06-D3(BJ)": 3.2, "rev-vdW-DF2": 3.3, "RPBE": -2.9, "ωB97M-V": 3.4}, "spread_in_decades": 1.5}, {"celsius": 400, "log10_per_second": {"r²SCAN+rVV10": 4.1, "HSE06-D3(BJ)": 2.8, "rev-vdW-DF2": 2.9, "RPBE": -2.5, "ωB97M-V": 3.0}, "spread_in_decades": 1.3}]}, {"of": "From the adsorbed complex over the saddle. The molecule can desorb instead, so this doesn't rank gases by how readily they react. Another stretch of the step rises by more than this barrier, so the whole step can be slower.", "rates": [{"celsius": 100, "log10_per_second": {"r²SCAN+rVV10": 8.8, "HSE06-D3(BJ)": 7.3, "rev-vdW-DF2": 7.7, "RPBE": 4.0, "ωB97M-V": 8.3}, "spread_in_decades": 1.5}, {"celsius": 200, "log10_per_second": {"r²SCAN+rVV10": 9.3, "HSE06-D3(BJ)": 8.1, "rev-vdW-DF2": 8.4, "RPBE": 5.6, "ωB97M-V": 8.9}, "spread_in_decades": 1.2}, {"celsius": 300, "log10_per_second": {"r²SCAN+rVV10": 9.7, "HSE06-D3(BJ)": 8.7, "rev-vdW-DF2": 8.9, "RPBE": null, "ωB97M-V": 9.3}, "spread_in_decades": 1.0}, {"celsius": 400, "log10_per_second": {"r²SCAN+rVV10": 9.9, "HSE06-D3(BJ)": 9.0, "rev-vdW-DF2": 9.2, "RPBE": null, "ωB97M-V": 9.5}, "spread_in_decades": 0.9}]}, {"of": "Backwards from the path's end over the saddle. The molecule can desorb instead, so this doesn't rank gases by how readily they react.", "rates": [{"celsius": 100, "log10_per_second": {"r²SCAN+rVV10": 1.5, "HSE06-D3(BJ)": 1.1, "rev-vdW-DF2": 1.9, "RPBE": null, "ωB97M-V": -0.1}, "spread_in_decades": 2.0}, {"celsius": 200, "log10_per_second": {"r²SCAN+rVV10": 3.8, "HSE06-D3(BJ)": 3.4, "rev-vdW-DF2": 4.1, "RPBE": null, "ωB97M-V": 2.5}, "spread_in_decades": 1.6}, {"celsius": 300, "log10_per_second": {"r²SCAN+rVV10": 5.2, "HSE06-D3(BJ)": 5.0, "rev-vdW-DF2": 5.5, "RPBE": null, "ωB97M-V": 4.2}, "spread_in_decades": 1.3}, {"celsius": 400, "log10_per_second": {"r²SCAN+rVV10": 6.3, "HSE06-D3(BJ)": 6.0, "rev-vdW-DF2": 6.5, "RPBE": null, "ωB97M-V": 5.4}, "spread_in_decades": 1.1}]}]}, "notes": ["A separate search over sites and conformers found no product of this equation alone that lies more than 0.05 eV below this path's."], "states": {"about": "All of these are r²SCAN+rVV10's, unless a key names another method. An atom's number is its place in the cell, and a bonded neighbour is any atom within about 1.3 times the sum of the covalent radii, which at a saddle can be a mere contact. Energies count from the surface before the step, with any arriving gas far away. An imaginary wavenumber is from DFT's curvature along a direction that the optimiser's model gave, so its size is a lower limit. Stiff vibrations are the harmonic ones above 1300 cm⁻¹, of the atoms around the reacting bonds alone. A slab's gap and edges are those of the whole thin slab at its k-points, surface states and underside included, so they aren't the material's own. Where a molecule has no bound empty level, its LUMO is a state of its box. The dipole is the whole cell's, and is positive where its positive end is on top.", "in_order": [{"state": "the surface before the step", "is": "a minimum", "lengths_Å": {"H108–N123": 2.49, "O105–H108": 0.97, "Hf111–N123": 2.04}, "bonded_neighbours_Å": {"O105": "H108 0.97, Si82 1.63", "H108": "O105 0.97", "Hf111": "O131 1.95, O98 1.98, N123 2.04, C115 2.49, C114 2.50, C116 2.51, C113 2.51, C112 2.52", "N123": "C122 1.45, C124 1.46, Hf111 2.04"}, "bader_charges_e": {"O105": -1.46, "H108": 0.63, "Hf111": 2.48, "N123": -1.28}, "gap_eV": {"r²SCAN+rVV10": 4.22, "HSE06-D3(BJ)": 5.03}, "band_edges_from_the_vacuum_eV": {"r²SCAN+rVV10": {"highest_filled": -5.39, "lowest_empty": -1.16}, "HSE06-D3(BJ)": {"highest_filled": -5.98, "lowest_empty": -0.95}}, "dipole_e_Å": 0.38}, {"state": "the arriving gas", "is": "a molecule of H₂O", "lengths_Å": {"O134–H135": 0.96}, "stiff_vibrations_per_cm": [1642, 3811, 3913], "bonded_neighbours_Å": {"O134": "H135 0.96, H136 0.96", "H135": "O134 0.96"}, "bader_charges_e": {"O134": -1.13, "H135": 0.57}, "homo_lumo_gap_eV": {"r²SCAN+rVV10": 7.22, "HSE06-D3(BJ)": 7.97}}, {"state": "the adsorbed complex", "is": "a minimum off the path, the lowest that was found with the gas whole, which may lie at another site", "energy_eV": -0.77, "lengths_Å": {"O134–H135": 0.97, "O134–H101": 1.6, "H136–O106": 1.86}, "bonded_neighbours_Å": {"H101": "O97 1.00", "O106": "H109 0.97, Si83 1.63", "O134": "H135 0.97, H136 0.97", "H135": "O134 0.97", "H136": "O134 0.97"}, "bader_charges_e": {"H101": 0.66, "O106": -1.45, "O134": -1.22, "H135": 0.61, "H136": 0.62, "sum over the atoms from the gas": 0.02}, "gap_eV": {"r²SCAN+rVV10": 4.31, "HSE06-D3(BJ)": 5.18}, "dipole_e_Å": 0.36}, {"state": "the path's start", "is": "a minimum", "energy_eV": -0.54, "lengths_Å": {"Hf111–O134": 2.25, "H135–O105": 1.82, "H108–N123": 1.92, "O134–H135": 0.98, "O105–H108": 0.99, "Hf111–N123": 2.16}}, {"state": "the saddle", "is": "a saddle", "energy_eV": -0.53, "lengths_Å": {"Hf111–O134": 2.24, "H135–O105": 1.76, "H108–N123": 1.55, "O134–H135": 0.98, "O105–H108": 1.07, "Hf111–N123": 2.2}, "angles_deg": {"H135–O134–Hf111": 115, "N123–Hf111–O134": 71, "O134–H135–O105": 154, "H108–O105–H135": 75, "O105–H108–N123": 164, "Hf111–N123–H108": 103}, "imaginary_wavenumber_per_cm": 128, "bonded_neighbours_Å": {"O105": "H108 1.07, Si82 1.60", "H108": "O105 1.07", "Hf111": "O98 1.94, O131 2.05, O134 2.24, N123 2.20, C113 2.51, C114 2.51, C115 2.55, C112 2.55, C116 2.59", "N123": "C122 1.46, C124 1.47, Hf111 2.20", "O134": "H136 0.98, H135 0.98, Hf111 2.24", "H135": "O134 0.98"}, "bader_charges_e": {"O105": -1.52, "H108": 0.62, "Hf111": 2.54, "N123": -1.22, "O134": -1.26, "H135": 0.65}, "gap_eV": {"r²SCAN+rVV10": 4.38, "HSE06-D3(BJ)": 5.25}, "dipole_e_Å": 0.51}, {"state": "the path's end", "is": "a minimum", "energy_eV": -1.42, "lengths_Å": {"Hf111–O134": 1.99, "H135–O105": 0.98, "H108–N123": 1.02, "O134–H135": 1.95, "O105–H108": 2.17, "Hf111–N123": 2.45}, "bonded_neighbours_Å": {"O105": "H135 0.98, Si82 1.62", "H108": "N123 1.02", "Hf111": "O98 1.97, O134 1.99, O131 2.01, N123 2.45, C113 2.53, C114 2.53, C112 2.55, C115 2.56, C116 2.57", "N123": "H108 1.02, C122 1.47, C124 1.47, Hf111 2.45", "O134": "H136 0.97, Hf111 1.99", "H135": "O105 0.98"}, "bader_charges_e": {"O105": -1.48, "H108": 0.41, "Hf111": 2.58, "N123": -1.11, "O134": -1.27, "H135": 0.64}, "gap_eV": {"r²SCAN+rVV10": 4.83, "HSE06-D3(BJ)": 5.63}, "dipole_e_Å": 0.5}, {"state": "the surface after the step", "is": "a minimum", "lengths_Å": {"Hf111–O134": 1.98, "H135–O105": 0.98, "O134–H135": 1.84}, "stiff_vibrations_per_cm": [3416, 3745], "bonded_neighbours_Å": {"O105": "H135 0.98, Si82 1.62", "Hf111": "O131 1.94, O98 1.94, O134 1.98, C113 2.50, C114 2.51, C112 2.51, C116 2.52, C115 2.52", "O134": "H136 0.97, Hf111 1.98", "H135": "O105 0.98"}, "bader_charges_e": {"O105": -1.5, "Hf111": 2.56, "O134": -1.26, "H135": 0.65}, "gap_eV": {"r²SCAN+rVV10": 5.3, "HSE06-D3(BJ)": 6.04}, "band_edges_from_the_vacuum_eV": {"r²SCAN+rVV10": {"highest_filled": -6.58, "lowest_empty": -1.27}, "HSE06-D3(BJ)": {"highest_filled": -7.08, "lowest_empty": -1.04}}, "dipole_e_Å": 0.28}, {"state": "the leaving gas", "is": "a molecule of C₂H₇N", "lengths_Å": {"H108–N123": 1.01}, "bonded_neighbours_Å": {"H108": "N123 1.01", "N123": "H108 1.01, C122 1.45, C124 1.45"}, "bader_charges_e": {"H108": 0.34, "N123": -1.03}, "homo_lumo_gap_eV": {"r²SCAN+rVV10": 5.15, "HSE06-D3(BJ)": 5.61}}]}, "structures": {"about": "Positions in Å of the reacting groups and the atoms that hold them, with the vacuum along +z. The slab is periodic in its plane, so two bonded atoms may be printed a cell apart. The minima and saddles are r²SCAN+rVV10's.", "the path's start": "Si82 3.46 2.63 12.85; O105 3.43 2.08 14.37; H108 2.85 1.40 14.79; Hf111 3.50 -1.57 15.60; C122 1.01 0.29 16.18; N123 2.46 0.21 16.25; C124 2.90 0.99 17.39; H125 0.69 1.34 16.18; H126 0.64 -0.20 15.28; H127 0.51 -0.18 17.05; H128 3.98 0.93 17.52; H129 2.43 0.65 18.33; H130 2.64 2.05 17.28; O134 4.97 0.14 15.54; H135 4.64 0.95 15.11; H136 5.86 -0.07 15.18", "the saddle": "Si82 3.46 2.62 12.89; O105 3.44 2.05 14.38; H108 2.92 1.34 14.99; Hf111 3.54 -1.48 15.60; C122 1.06 0.46 16.07; N123 2.52 0.39 16.14; C124 2.95 1.11 17.34; H125 0.75 1.52 16.06; H126 0.71 -0.01 15.15; H127 0.57 -0.02 16.92; H128 4.03 1.07 17.46; H129 2.48 0.70 18.25; H130 2.66 2.17 17.28; O134 5.02 0.19 15.50; H135 4.69 0.99 15.03; H136 5.91 -0.04 15.16", "the path's end": "Si82 3.52 2.72 12.84; O105 3.30 2.07 14.31; H108 2.11 0.41 15.05; Hf111 3.75 -1.74 15.67; C122 0.57 -0.65 15.82; N123 1.94 -0.11 15.91; C124 2.04 0.86 17.01; H125 -0.16 0.16 15.77; H126 0.48 -1.27 14.93; H127 0.35 -1.25 16.70; H128 3.05 1.26 17.04; H129 1.81 0.37 17.95; H130 1.33 1.69 16.86; O134 4.70 0.01 15.76; H135 3.97 1.49 14.72; H136 5.64 0.03 15.55"}, "run_times": ["search for the lowest product with the learned potential PET-MAD and D3(BJ), 3 runs (136 to 150 atoms): 523 to 647 s each on 16 vCPUs (Intel Xeon).", "first guesses at the step's saddles with the learned potential PET-MAD and D3(BJ), 3 runs (136 to 150 atoms): 430 to 822 s each on 16 vCPUs (AMD EPYC, Intel Xeon).", "relaxations with a learned potential, and not DFT, 4 runs (126 to 140 atoms): 18 to 60 s each on one shared H100.", "checks of the proposed structures with the learned potential PET-MAD and D3(BJ), 4 runs (136 to 150 atoms): 74 to 574 s each on 8 vCPUs (AMD EPYC).", "r²SCAN+rVV10 relaxation in our DFT code, with the learned potential PET-MAD choosing the steps, 22 runs (112 to 140 atoms): 32 to 747 s each on 16 vCPUs (AMD EPYC, Intel Xeon).", "r²SCAN+rVV10 single point in our DFT code, with a search for lower electronic states, 25 runs (112 to 140 atoms): 43 to 554 s each on 16 vCPUs (AMD EPYC, Intel Xeon).", "r²SCAN+rVV10 relaxation of a molecule in our DFT code, with the learned potential PET-MAD choosing the steps (38 atoms): 103 s on 16 vCPUs (AMD EPYC).", "r²SCAN+rVV10 single point of a molecule in our DFT code, with a search for lower electronic states (38 atoms): 48 s on 16 vCPUs (AMD EPYC).", "r²SCAN+rVV10 relaxation of a molecule in our DFT code, with the learned potential PET-MAD choosing the steps, 3 runs (3 to 10 atoms): 12 to 30 s each on 8 vCPUs (AMD EPYC, Intel Xeon).", "r²SCAN+rVV10 single point of a molecule in our DFT code, with a search for lower electronic states, 3 runs (3 to 10 atoms): 15 to 26 s each on 8 vCPUs (AMD EPYC).", "search for the step's paths with the learned potential PET-MAD and D3(BJ) (136 atoms): 6,541 s on 16 vCPUs (AMD EPYC).", "searches for saddles and their ends with a learned potential, and not DFT, 3 runs (136 atoms): 9 to 207 s each on one shared H100.", "turning groups about their bonds, with no energies: 3 s on 4 vCPUs (Intel Xeon).", "r²SCAN+rVV10 search for saddles and their ends in our DFT code, with the learned potential PET-MAD choosing the steps (136 atoms): 2,005 s on 16 vCPUs (AMD EPYC).", "rev-vdW-DF2 single point of a molecule in our DFT code, with a search for lower electronic states, 2 runs (3 to 10 atoms): 11 to 17 s each on 8 vCPUs (AMD EPYC).", "RPBE single point of a molecule in our DFT code, with a search for lower electronic states, 2 runs (3 to 10 atoms): 6 to 12 s each on 8 vCPUs (AMD EPYC).", "HSE06-D3(BJ) single point of a molecule in our DFT code, with a search for lower electronic states, 2 runs (3 to 10 atoms): 12 to 20 s each on 8 vCPUs (AMD EPYC).", "ωB97M-V single point of a molecule in our DFT code, with a search for lower electronic states, 2 runs (3 to 10 atoms): 34 to 58 s each on 8 vCPUs (AMD EPYC).", "rev-vdW-DF2 single point in our DFT code, with a search for lower electronic states (133 atoms): 46 s on 16 vCPUs (AMD EPYC).", "RPBE single point in our DFT code, with a search for lower electronic states (133 atoms): 96 s on 16 vCPUs (Intel Xeon).", "HSE06-D3(BJ) single point in our DFT code, with a search for lower electronic states (133 atoms): 583 s on 16 vCPUs (Intel Xeon).", "ωB97M-V single point in our DFT code, with a search for lower electronic states (133 atoms): 1,536 s on 16 vCPUs (Intel Xeon).", "rev-vdW-DF2 single points on 4 structures in our DFT code, with a search for lower electronic states (136 atoms): 568 s on 16 vCPUs (Intel Xeon).", "RPBE single points on 4 structures in our DFT code, with a search for lower electronic states (136 atoms): 115 s on 16 vCPUs (AMD EPYC).", "HSE06-D3(BJ) single points on 4 structures in our DFT code, with a search for lower electronic states (136 atoms): 2,478 s on 16 vCPUs (Intel Xeon).", "a run of our DFT code that needed more memory (136 atoms): 6,386 s on 16 vCPUs (Intel Xeon).", "ωB97M-V single points on 4 structures in our DFT code, with a search for lower electronic states (136 atoms): 2,993 s on 32 vCPUs (AMD EPYC 9755).", "r²SCAN+rVV10 force constants by finite differences in our DFT code, 5 runs (126 to 136 atoms): 802 to 3,047 s each on 16 vCPUs (AMD EPYC, Intel Xeon).", "r²SCAN+rVV10 force constants by finite differences in our DFT code, 2 runs (3 to 10 atoms): 35 to 155 s each on 8 vCPUs (AMD EPYC)."]}